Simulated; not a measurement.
{"formula": "CoRuGaSi", "space_group": "F-43m", "property": "Bader charges", "method": {"name": "r²SCAN, with Bader's analysis of the density", "program": "our DFT code", "known_error": "In our tests on over 100 crystals, our DFT code's and VASP's mean charges of an element differed by 0.01 e in the median, and by about 0.3 e at most, in perchlorates, where our DFT code's match a calculation with all the electrons."}, "notes": ["A Bader charge is not an oxidation state: in a salt it's usually smaller, and in an alloy it also counts how the atoms share the space.", "Our own script averages the atoms' charges, and gives any maximum of the density on a bond between two like atoms of a non-metal or metalloid to those atoms.", "Electrons between the atoms, as in an electride, count as an atom's unless the density has a maximum there.", "The remaining notes are on the crystal's structure and ground state.", "r²SCAN puts the magnetic metals Cr, Fe and Co too low in energy beside many of their compounds, so one that has been made can seem unstable, most of all where that element is among its competing phases.", "r²SCAN can give a metal moments that are too large, or that the real one lacks, and can choose the wrong order."], "structure": {"cell": {"a": 5.775}, "sites": [["Co", "4a", 0, 0, 0], ["Ru", "4b", 0.5, 0.5, 0.5], ["Ga", "4c", 0.25, 0.25, 0.25], ["Si", "4d", 0.75, 0.75, 0.75]], "relaxed_in": "r²SCAN", "starting_structure": "a calculated one from the Alexandria database"}, "values": {"mean_charges_e": {"Co": -0.16, "Ru": -0.95, "Ga": 0.6, "Si": 0.51}, "mean_basin_volumes_Å3": {"Co": 11.1, "Ru": 16.0, "Ga": 10.1, "Si": 10.9}}, "ground_state": {"method": "r²SCAN", "program": "our DFT code", "energy_above_hull_meV_per_atom": 105, "magnetic_order": "antiferromagnetic"}, "run_times": {"this_property": ["Our DFT code, r²SCAN single point with Bader charges (8 atoms, 864 k-points, spin-polarised): 1.9 min on 4 vCPUs (AMD EPYC)."]}}